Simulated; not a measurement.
{"formula": "BaSr7Mo8O24", "space_group": "P2", "property": "electric field gradients and quadrupole couplings", "method": {"name": "r²SCAN+U (U = 2.7 eV on Mo)", "program": "dft", "known_error": "In our tests on 74 crystals, none a known magnet or with a U, 83 quadrupole couplings lay typically 10% from the measured ones, but small ones can be far off, and in four salts with nearly degenerate d orbitals Fe's Mössbauer splittings were mostly 1.6 to 3 times too large."}, "notes": ["The gradients are for atoms at rest. Vzz is the tensor's principal value of largest size. A coupling is the size of eQVzz/h, for the isotope's tabulated quadrupole moment Q (Stone, IAEA, INDC(NDS)-0833, 2021). A site's number counts its element's sites in the structure's order.", "The gradients are those of the magnetic state, whose order, uneven filling of the orbitals or slight distortion can give a site a gradient or an asymmetry that the structure's symmetry forbids. Where it makes a site's atoms differ, the largest is given. An NQR line leaves out the hyperfine field of that order, which would split it.", "The remaining notes are on the crystal's structure and ground state.", "The gap in r²SCAN+U may be too narrow, but a U on Mo or W can also open a gap in a crystal that is really a metal.", "r²SCAN+U can choose the wrong magnetic order, or give one to a crystal that really has none.", "With a U, an order of the d orbitals can distort a crystal far more than it really does."], "caution": "Some of these results are doubtful; see the notes after them.", "structure": {"cell": {"a": 7.892, "b": 8.129, "c": 8.077, "beta": 90.08}, "sites": [["Ba", "1a", 0, 0, 0], ["Sr", "1a", 0, 0.4987, 0], ["Sr", "1b", 0, 0.0047, 0.5], ["Sr", "1b", 0, 0.5002, 0.5], ["Sr", "1c", 0.5, 0.0134, 0], ["Sr", "1c", 0.5, 0.5113, 0], ["Sr", "1d", 0.5, 0.0168, 0.5], ["Sr", "1d", 0.5, 0.5193, 0.5], ["Mo", "2e", 0.2509, 0.2588, 0.2514], ["Mo", "2e", 0.2508, 0.2588, 0.7483], ["Mo", "2e", 0.251, 0.7567, 0.2511], ["Mo", "2e", 0.251, 0.7567, 0.7489], ["O", "2e", 0.0004, 0.2543, 0.7747], ["O", "2e", 0.0001, 0.7688, 0.7171], ["O", "2e", 0.22, 0.2345, 0.4953], ["O", "2e", 0.2208, 0.7302, 0.9948], ["O", "2e", 0.2404, 0.5125, 0.2746], ["O", "2e", 0.2409, 0.5036, 0.7248], ["O", "2e", 0.2654, 0.003, 0.2322], ["O", "2e", 0.2652, 0.013, 0.7682], ["O", "2e", 0.279, 0.2806, 0.005], ["O", "2e", 0.2851, 0.7793, 0.5051], ["O", "2e", 0.4996, 0.2688, 0.2814], ["O", "2e", 0.4999, 0.744, 0.2191]], "relaxed_in": "r²SCAN+U (U = 2.7 eV on Mo)", "starting_structure": "a guess, made by putting other elements into another crystal's structure, and relaxing or resizing it with learned potentials"}, "values": {"sites": {"Ba": {"Vzz_1e21_V_per_m2": -0.88, "asymmetry": 0.1, "isotope": "137Ba", "quadrupole_coupling_size_MHz": 5.01, "highest_NQR_line_MHz": 2.51}, "Sr1": {"Vzz_1e21_V_per_m2": 5.1, "asymmetry": 0.23, "isotope": "87Sr", "quadrupole_coupling_size_MHz": 37.6, "highest_NQR_line_MHz": 6.24}, "Sr2": {"Vzz_1e21_V_per_m2": -5.59, "asymmetry": 0.88, "isotope": "87Sr", "quadrupole_coupling_size_MHz": 41.2, "highest_NQR_line_MHz": 6.42}, "Sr3": {"Vzz_1e21_V_per_m2": 4.73, "asymmetry": 0.46, "isotope": "87Sr", "quadrupole_coupling_size_MHz": 34.9, "highest_NQR_line_MHz": 5.72}, "Sr4": {"Vzz_1e21_V_per_m2": 5.0, "asymmetry": 0.17, "isotope": "87Sr", "quadrupole_coupling_size_MHz": 36.9, "highest_NQR_line_MHz": 6.14}, "Sr5": {"Vzz_1e21_V_per_m2": -5.27, "asymmetry": 0.96, "isotope": "87Sr", "quadrupole_coupling_size_MHz": 38.9, "highest_NQR_line_MHz": 5.97}, "Sr6": {"Vzz_1e21_V_per_m2": 4.28, "asymmetry": 0.18, "isotope": "87Sr", "quadrupole_coupling_size_MHz": 31.5, "highest_NQR_line_MHz": 5.24}, "Sr7": {"Vzz_1e21_V_per_m2": -0.95, "asymmetry": 0.11, "isotope": "87Sr", "quadrupole_coupling_size_MHz": 6.99, "highest_NQR_line_MHz": 1.16}, "Mo1": {"Vzz_1e21_V_per_m2": -7.37, "asymmetry": 0.46, "isotope": "95Mo", "quadrupole_coupling_size_MHz": 3.92, "highest_NQR_line_MHz": 1.13}, "Mo2": {"Vzz_1e21_V_per_m2": -7.71, "asymmetry": 0.41, "isotope": "95Mo", "quadrupole_coupling_size_MHz": 4.1, "highest_NQR_line_MHz": 1.19}, "Mo3": {"Vzz_1e21_V_per_m2": -7.71, "asymmetry": 0.48, "isotope": "95Mo", "quadrupole_coupling_size_MHz": 4.1, "highest_NQR_line_MHz": 1.18}, "Mo4": {"Vzz_1e21_V_per_m2": -7.83, "asymmetry": 0.5, "isotope": "95Mo", "quadrupole_coupling_size_MHz": 4.17, "highest_NQR_line_MHz": 1.2}, "O1": {"Vzz_1e21_V_per_m2": 2.91, "asymmetry": 0.3, "Vzz_axis": "along a (towards a neighbouring Mo)", "isotope": "17O", "quadrupole_coupling_size_MHz": 1.8, "highest_NQR_line_MHz": 0.531}, "O2": {"Vzz_1e21_V_per_m2": 2.97, "asymmetry": 0.12, "Vzz_axis": "along a (towards a neighbouring Mo)", "isotope": "17O", "quadrupole_coupling_size_MHz": 1.84, "highest_NQR_line_MHz": 0.549}, "O3": {"Vzz_1e21_V_per_m2": 4.9, "asymmetry": 0.7, "Vzz_axis": "along c (towards a neighbouring Mo)", "isotope": "17O", "quadrupole_coupling_size_MHz": 3.03, "highest_NQR_line_MHz": 0.843}, "O4": {"Vzz_1e21_V_per_m2": 4.92, "asymmetry": 0.66, "Vzz_axis": "along c (towards a neighbouring Mo)", "isotope": "17O", "quadrupole_coupling_size_MHz": 3.05, "highest_NQR_line_MHz": 0.853}, "O5": {"Vzz_1e21_V_per_m2": 4.74, "asymmetry": 0.72, "Vzz_axis": "along b (towards a neighbouring Mo)", "isotope": "17O", "quadrupole_coupling_size_MHz": 2.93, "highest_NQR_line_MHz": 0.813}, "O6": {"Vzz_1e21_V_per_m2": 4.81, "asymmetry": 0.72, "Vzz_axis": "along b (towards a neighbouring Mo)", "isotope": "17O", "quadrupole_coupling_size_MHz": 2.98, "highest_NQR_line_MHz": 0.826}, "O7": {"Vzz_1e21_V_per_m2": 4.86, "asymmetry": 0.77, "Vzz_axis": "along b (towards a neighbouring Mo)", "isotope": "17O", "quadrupole_coupling_size_MHz": 3.01, "highest_NQR_line_MHz": 0.827}, "O8": {"Vzz_1e21_V_per_m2": 4.8, "asymmetry": 0.78, "Vzz_axis": "along b (towards a neighbouring Mo)", "isotope": "17O", "quadrupole_coupling_size_MHz": 2.97, "highest_NQR_line_MHz": 0.815}, "O9": {"Vzz_1e21_V_per_m2": 4.76, "asymmetry": 0.75, "Vzz_axis": "along c (towards a neighbouring Mo)", "isotope": "17O", "quadrupole_coupling_size_MHz": 2.95, "highest_NQR_line_MHz": 0.812}, "O10": {"Vzz_1e21_V_per_m2": 4.91, "asymmetry": 0.8, "Vzz_axis": "along c (towards a neighbouring Mo)", "isotope": "17O", "quadrupole_coupling_size_MHz": 3.04, "highest_NQR_line_MHz": 0.83}, "O11": {"Vzz_1e21_V_per_m2": 2.81, "asymmetry": 0.18, "Vzz_axis": "along a (towards a neighbouring Mo)", "isotope": "17O", "quadrupole_coupling_size_MHz": 1.74, "highest_NQR_line_MHz": 0.519}, "O12": {"Vzz_1e21_V_per_m2": 3.04, "asymmetry": 0.27, "Vzz_axis": "along a (towards a neighbouring Mo)", "isotope": "17O", "quadrupole_coupling_size_MHz": 1.88, "highest_NQR_line_MHz": 0.557}}}, "ground_state": {"method": "r²SCAN+U", "program": "dft", "energy_above_hull_meV_per_atom": 3, "magnetic_order": "antiferromagnetic"}, "notes_on_the_results": {"notes": ["By Löwdin's projections, O10's p orbital along the axis of Vzz holds 1.58 electrons, and the two across it 1.71 each on average; O3's p orbital along the axis of Vzz holds 1.58 electrons, and the two across it 1.71 each on average; O4's p orbital along the axis of Vzz holds 1.58 electrons, and the two across it 1.71 each on average. These counts move charge from anions to cations, so they compare only between sites with like neighbours, and to about 0.03 electron. In our tests an imbalance of under 0.2 electron followed the gradient poorly.", "Where the asymmetry is near 1, Vzz's sign and axis say little.", "The remaining notes are on the crystal's structure and ground state.", "The crystal's structure is within 0.1 Å of space group Pmm2.", "The crystal's relaxation began in space group Pm-3m with 40 atoms in the primitive cell, and didn't keep that symmetry.", "The electrons with a U may settle in several states, and this is the lowest that a search found in this cell."]}, "run_times": {"this_property": ["r²SCAN+U single point with electric field gradients (40 atoms, 90 k-points, spin-polarised): 5.7 min on 16 vCPUs (Intel Xeon).", "r²SCAN+U single point (40 atoms, 90 k-points, spin-polarised): 6.7 min on 16 vCPUs (Intel Xeon).", "Together these used 3.3 vCPU-hours."]}}